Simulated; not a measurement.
{"material": "amorphous Ta₅₈Bi₂₅Zn₉Al₈ oxide", "nominal_atomic_percent": {"Al": 2.64, "Bi": 8.24, "O": 67.05, "Ta": 19.11, "Zn": 2.97}, "how_its_cells_were_made": "The learned potential PET-MAD-S 1.6 cooled 6 melts of about 100 atoms (starting temperature 4100 to 4400 K) at 90 to 98 K/ps, with its pressure corrected to DFT's, to 45% of their starting temperature, and then to 300 K in a few ps. VASP, in r²SCAN+rVV10 without spin, then relaxed each glass's atoms and volume at 0 K. Springs kept the hot anions from pairing. So fast a quench leaves more disorder than a real glass has, and the composition may really crystallise or unmix.", "cells": 6, "density": {"method": "The volume that VASP's r²SCAN+rVV10 gave after the learned potential's quench.", "known_error": "It was 4% from the measured density (root mean square) in 45 oxide glasses and dense films.", "g_per_cm3": 7.74}, "thermal_conductivity": {"method": "Calculated by the harmonic theory of Allen and Feldman, in r²SCAN+rVV10 without spin, by our plane-wave PAW DFT code. That relaxed each cell's atoms again at its volume, to 0.003 eV/Å, and found its force constants by perturbation theory, at 500 eV and Γ. They were interpolated to 4×4×4 wavevectors, with the long-ranged forces of the Born charges. A mode's diffusivity sums its couplings to the others by the heat flux, and we gave that sum's delta function a Gaussian's standard deviation of 1 to 1.1 meV, which is four spacings of the lower half of the modes. The modes have Bose–Einstein statistics, and the structure is frozen at every temperature. Anharmonicity, the long free paths of sound waves, any electrons' heat and a film's interfaces are left out.", "known_error": "It usually reads low, and it failed its check on films. For about 55 bulk oxide glasses at room temperature, it gave a median 0.8 of the measured value, and 0.65 to 1.1 for eight in ten. About a quarter of those were measured as diffusivities, which we multiplied by our own heat capacities. For 19 oxide and nitride films the median was 0.8 too, but that range was 0.5 to 1.6, and it predicted the changes between one laboratory's films no better than assuming none. In–Zn and In–Ga–Zn oxides read 0.45 to 0.75, and no oxide of Hf or Zr could be checked. Other temperatures are nearly unchecked, and the cold values can be much lower still, as Si₃N₄'s was at 100 K.", "numerical_tests": "In tests on three to fourteen oxide cells each, other k-points, a higher cutoff or HSE06 moved the value at 300 K by under 2%. Twice the atoms moved Al₂O₃'s by 2%, and SiO₂'s by −1 ± 8%. VASP's force constants, with our own sum, agreed within 3% in two cells.", "at_300_k_w_per_m_k": 0.658, "its_standard_error_over_the_cells": 0.02, "by_cell_at_300_k_w_per_m_k": {"1": 0.605, "2": 0.646, "3": 0.611, "4": 0.691, "5": 0.635, "6": 0.757}, "thermal_diffusivity_at_300_k_mm2_per_s": 0.292, "by_temperature_w_per_m_k": {"100 K": 0.337, "150 K": 0.456, "200 K": 0.545, "250 K": 0.61, "300 K": 0.658, "400 K": 0.719, "500 K": 0.755, "600 K": 0.777}}, "minimum_thermal_conductivity": {"method": "Cahill and Pohl's formula, for comparison, with the speeds of sound from Voigt's averages of VASP's r²SCAN+rVV10 elastic constants. For those a learned potential proposed how the ions follow a strain.", "known_error": "For about 75 oxides and nitrides, the value at 300 K was a median 1.0 times the measured one, and 0.7 to 1.6 for eight in ten. Such cells' Young's moduli average about a fifth under the measured ones, so the speeds are probably a tenth low.", "longitudinal_and_transverse_speeds_km_per_s": [3.88, 2.12], "at_300_k_w_per_m_k": 0.73, "at_high_temperature_w_per_m_k": 0.78}, "thermodynamics": {"method": "Our harmonic sums over the same r²SCAN+rVV10 modes of our DFT code, at constant volume.", "known_error": "They weren't checked against measurements. They leave out anharmonicity, expansion, the glass transition and the configurational entropy.", "heat_capacity_j_per_g_k": {"100 K": 0.134, "150 K": 0.191, "200 K": 0.234, "250 K": 0.266, "300 K": 0.29, "400 K": 0.322, "500 K": 0.341, "600 K": 0.352}, "vibrational_entropy_at_300_k_j_per_k_and_mole_of_atoms": 22.0, "zero_point_energy_mev_per_atom": 67.3}, "vibrations": {"method": "Our sums over the same harmonic r²SCAN+rVV10 modes and Allen–Feldman diffusivities of our DFT code, with the cells pooled. A participation ratio is 1 where all atoms share a mode's energy equally.", "known_error": "They weren't checked against measurements. In four cells of various glasses, VASP's wavenumbers agreed within about 5 cm⁻¹ (root mean square). So small a cell describes the lowest band poorly, and overstates a localised mode's participation ratio.", "columns": ["per cent of the modes", "their mean diffusivity in mm²/s", "per cent of the conductivity at 300 K", "their mean participation ratio at Γ", "per cent of the infrared intensity at Γ, by the Born charges of every cell"], "by_wavenumber_per_cm": {"0 to 50": [3.7, 0.504, 8.5, 0.17, 0.3], "50 to 100": [10.5, 0.35, 16.4, 0.23, 1.4], "100 to 150": [9.5, 0.297, 12.4, 0.3, 2.5], "150 to 200": [8.7, 0.263, 9.7, 0.37, 3.5], "200 to 250": [8.1, 0.271, 9.0, 0.38, 6.0], "250 to 300": [7.5, 0.291, 8.6, 0.37, 9.4], "300 to 350": [6.9, 0.308, 7.9, 0.36, 8.4], "350 to 400": [6.7, 0.296, 6.9, 0.34, 6.9], "400 to 450": [6.1, 0.229, 4.6, 0.26, 5.8], "450 to 500": [4.9, 0.203, 3.0, 0.22, 6.2], "500 to 550": [4.2, 0.203, 2.3, 0.18, 7.7], "550 to 600": [3.9, 0.229, 2.2, 0.18, 8.6], "600 to 650": [3.9, 0.267, 2.3, 0.19, 9.6], "650 to 700": [3.6, 0.285, 2.1, 0.2, 8.2], "700 to 750": [3.0, 0.309, 1.6, 0.19, 6.0], "750 to 800": [2.2, 0.316, 1.1, 0.19, 3.4], "800 to 850": [2.0, 0.277, 0.8, 0.17, 2.2], "850 to 900": [2.3, 0.152, 0.4, 0.12, 2.1], "900 to 950": [1.5, 0.115, 0.2, 0.09, 1.2], "950 to 1000": [0.9, 0.041, 0.0, 0.05, 0.7]}}, "dielectric_response": {"method": "Perturbation theory in r²SCAN+rVV10 by our DFT code, on a shifted 2×2×2 mesh, with the ions' part from the harmonic modes at Γ. One soft mode can dominate that part in a cell, so these are medians over every cell.", "known_error": "These weren't themselves checked against measurements. In 356 oxide cells both constants were a median 2% above those of a method in VASP, whose static constant erred by about 25% against measured oxides. That one was 1.6 to 1.8 times too high for five of nine films with much La or Zr, and only 0.4 to 0.6 of the four highest measured constants, those of Nb₂O₅, SrTa₂O₆, LaLuO₃ and a bismuth borate.", "electronic_dielectric_constant": 4.45, "static_dielectric_constant": 23.9, "mean_born_charges_e": {"Al": 3.29, "Bi": 4.44, "O": -2.47, "Ta": 6.01, "Zn": 2.39}}, "run_times": ["r²SCAN+rVV10 relaxation, perturbation theory with a field and Allen–Feldman sums in our DFT code, 6 runs (100 to 101 atoms): 575 to 751 s each on 16 vCPUs (AMD EPYC)."]}